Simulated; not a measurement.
{"formula": "CaGdAlO4", "space_group": "I4mm", "property": "magnetic ground state among collinear orders", "method": {"name": "r²SCAN", "program": "dft", "known_error": "On compounds whose moments are Gd's in our tests, it told rightly whether a magnet has a net moment or is an antiferromagnet in 74 of 88, and gave a net moment to 14 of the 68 antiferromagnets. Its competing phases and elements may have used any of our builds. Put on one zero, their energies agreed within 0.13 meV per atom in nine of ten, but about one magnetic run in fifty ended in another state."}, "notes": ["The moments are spins alone, and a site's is that within a sphere whose radius is about 0.4 of its atom's shortest bond.", "The gap in r²SCAN is typically 20 to 30% too narrow, by our tests."], "caution": "Some of these results are doubtful; see the notes after them.", "structure": {"cell": {"a": 3.654, "c": 11.917}, "sites": [["Ca", "2a", 0, 0, 0], ["Gd", "2a", 0, 0, 0.2848], ["Al", "2a", 0, 0, 0.6364], ["O", "2a", 0, 0, 0.4748], ["O", "2a", 0, 0, 0.8104], ["O", "4b", 0, 0.5, 0.1471]], "relaxed_in": "r²SCAN", "starting_structure": "a calculated one from the Materials Project"}, "values": {"magnetic_order": "antiferromagnetic", "kind_of_order_is_decided_in_this_method": true, "net_moment_μB_per_formula_unit": 0.0, "site_moments_μB": {"Gd": [6.85, -6.85]}, "list_of_orders": [{"order": "the ground state's order (spins opposed in all of the Gd–Gd pairs at 3.65 Å, none at 5.17 Å and half at 6.49 Å)", "energy_meV_per_magnetic_atom": -1.1}, {"order": "spins opposed in half of the Gd–Gd pairs at 3.65 Å, all at 5.17 Å and half at 6.49 Å", "energy_meV_per_magnetic_atom": -0.8}, {"order": "parallel spins", "energy_meV_per_magnetic_atom": 0}, {"order": "spins opposed in none of the Gd–Gd pairs at 3.65 Å, none at 5.17 Å and all at 6.49 Å", "energy_meV_per_magnetic_atom": 0.1}]}, "ground_state": {"method": "r²SCAN", "program": "dft", "energy_above_hull_meV_per_atom": 5}, "notes_on_the_results": {"notes": ["By their coarse meshes of k-points, the list's energies can be several meV off.", "Spins are opposed in all of the Gd–Gd pairs at 3.65 Å and in none at 5.17 Å. The spins form alternating (110) layers, 2.6 Å apart. The pairs that O bridges at over 140° are Gd–O–Gd at 5.17 Å (167°), all parallel.", "This is the lowest state found from four collinear starts. The list's distances and energies, per Gd, are from rougher runs with fewer k-points, on the structure relaxed from parallel spins. With the full k-points, and relaxed only where that promised a gain, this state lies 1.1 meV per Gd below parallel spins. Relaxing this order promised next to no gain, so its structure is the one to which the parallel start relaxed."]}}